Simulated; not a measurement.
{"formula": "WO2(SeO3)", "space_group": "Cc", "property": "effective masses", "method": {"name": "r²SCAN without spin–orbit coupling or phonons, as the bare bands' conductivity masses, averaged over each edge's carriers at 300 K", "program": "The DFT code and BoltzTraP2 26.3.1", "known_error": "In our tests against HSE06 with spin–orbit coupling, r²SCAN's mean masses were 8% off for the electrons of 12 semiconductors and 13% off for the holes of nine, which were mostly too light."}, "notes": ["A carrier's mass is the harmonic mean over directions.", "The distance to the next band is the least at one k-point, among the states within 0.1 eV of the edge.", "Spin–orbit coupling on its heavy atoms can change the masses markedly.", "Values are capped at 50 mₑ. A heavier mass is only rough, and the interpolation's noise can make it far too light.", "Coordinates of k are in the reciprocal axes of the conventional cell.", "The remaining notes are on the crystal's structure and ground state.", "The gap in r²SCAN is typically 20 to 30% too narrow, by our tests."], "caution": "Some of these results are doubtful; see the notes after them.", "values": {"electron_mass_mₑ": 2.8, "electron_masses_by_direction_mₑ": {"along c": 1.1, "along b": 9.6, "normal to the bc plane": "over 50"}, "electron_density_of_states_mass_mₑ": 6.2, "effective_density_of_conduction_states_at_300_K_per_cm3": 3.9e+20, "conduction_bottom_at": "zone-boundary point k = (1, 0, 0)", "distance_to_the_next_conduction_band_eV": 0.77, "hole_mass_mₑ": 2.0, "hole_masses_by_direction_mₑ": {"along c": 1.2, "along b": 1.6, "normal to the bc plane": 15}, "hole_density_of_states_mass_mₑ": 5.3, "effective_density_of_valence_states_at_300_K_per_cm3": 3e+20, "valence_top_at": "near k = (0.3, 0.47, −0.02)", "distance_to_the_next_valence_band_eV": 0.16}, "structure": {"cell": {"a": 8.623, "b": 6.612, "c": 7.29, "beta": 110}, "sites": [["W", "4a", 0, 0.0064, 0], ["Se", "4a", 0.0294, 0.4428, 0.2886], ["O", "4a", 0.0097, 0.2861, 0.087], ["O", "4a", 0.2076, 0.0254, 0.577], ["O", "4a", 0.229, 0.4341, 0.4119], ["O", "4a", 0.4479, 0.2241, 0.9196], ["O", "4a", 0.4664, 0.4268, 0.2411]], "relaxed_in": "r²SCAN", "starting_structure": "a calculated one from the Alexandria database"}, "ground_state": {"method": "r²SCAN", "program": "dft", "energy_above_hull_meV_per_atom": 45, "magnetic_order": "none"}, "notes_on_the_results": {"notes": ["Electrons, whose edge lies at the zone-boundary point k = (1, 0, 0): 1.05 mₑ along c, 9.63 along b and 71 normal to the bc plane, with a harmonic mean of 2.80. Their density-of-states mass, with all bands and valleys, is 6.19 mₑ. At the edge's own wavevector, the next band lies 1.17 eV higher. Among the states within 0.1 eV of the edge, that vertical distance falls to about 0.77 eV.", "HSE06 puts the valence top at zone-boundary point k = (0.5, 0.5, 0), so the holes' masses may differ from these."]}, "run_times": {"this_property": ["r²SCAN single point with band energies, 5 runs (14 atoms, 48 k-points): from 11 s (bands at 86 k-points) to 33 s (bands at 320 k-points) on 16 vCPUs (AMD EPYC), summing to 1.9 min.", "r²SCAN single point with band energies (14 atoms, 48 k-points, bands at 1 k-point): 14 s on 4 vCPUs (AMD EPYC).", "BoltzTraP2, band interpolation and Boltzmann transport (14 atoms, 4 bands, 590 irreducible k-points): 8 s on 4 vCPUs (AMD EPYC).", "Together these used 32 vCPU-minutes."]}}